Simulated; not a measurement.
{"material": "amorphous SiO₂/largely crystalline HfO₂ with an oxide layer of 75% Ba and 25% V", "family": "dipole layers between amorphous silica and largely crystalline hafnia", "design": {"dopant": "V", "codopant": "Ba", "share": 75}, "added_cations_1e14_per_cm2": {"Ba": 5.44, "V": 1.81}, "method": "Learned potentials made this structure. NEP89 quenched the two films, and PET-MAD relaxed them, and then, with every mass set to 25 u, melted the middle of the stack at 5000 K, held it at 3200 K for 4.5 ps, cooled it to 1400 K in 9 ps and then to 100 K, and relaxed it. r²SCAN at 500 eV (PAW, Γ point, dipole correction) then relaxed it for up to 12 steps, towards 0.12 eV/Å. Atoms tagged 0 stayed where the potentials put them, and those tagged 2 moved as one body. The undoped stacks' and crystalline oxides' values were calculated beforehand in the DFT code, with the same PAW files. A threshold shift is the vacuum step of a blank, which is the same stack with a layer of HfO₂, less this stack's.", "check_against_measurements": "This method missed its check: for six elements, differences between mean shifts were 0.32 V off, where 0.25 was allowed and predicting no change gives 0.44. That supports a large change's direction, and not its size. The other quantities are unchecked. No measured shift was compared for Ba. No measured shift was compared for V.", "limits": "There is no silicon channel, gate metal or fixed charge, and the layer was put at the interface by hand. The potentials have no explicit long-range electrostatics. PET-MAD's energies favour large dipoles more than r²SCAN's do, so it probably exaggerates differences between layers. The slab's free faces can set its gap. The melt's height is fixed by an assumed volume for each oxide, which the added thickness mostly repeats.", "note": "This is one small glass. Its step scatters from glass to glass by 0.6 to 1.2 V, depending on the layer, so only the mean of many is a prediction. A state's shares are as the DFT code divides it among the atoms, and another division would give other shares.", "zero_of_the_shifts": "The blank only adds HfO₂ to HfO₂, which should shift nothing, yet its vacuum step lies 0.26 ± 0.05 V from that of the stack with no layer, for an unknown cause. So the zero of these shifts is unsure by about that much, and those from the blank were mostly more negative than the measured ones.", "threshold_shift_of_all_cells_V": {"mean": -1.229, "standard_error": 0.091, "cells": 128, "mean_from_the_stack_with_no_layer": -0.965}, "r2SCAN": {"vacuum_step_hafnia_less_silica_eV": 0.299, "slab_gap_eV": 1.642, "highest_filled_state_shares": {"O": 0.95, "Si": 0.0, "Hf": 0.05, "Ba": 0.0, "V": 0.0}, "lowest_empty_state_shares": {"O": 0.27, "Si": 0.0, "Hf": 0.03, "Ba": 0.0, "V": 0.69}, "threshold_shift_V": -1.39, "largest_force_left_eV_per_angstrom": 0.095, "dopants": {"Ba": {"effective_coordination_number": 6.22, "oxygen_bond_angstrom": 2.739, "share_of_its_oxygens_on_Si": 0.38, "share_of_its_oxygens_on_Hf": 0.55}, "V": {"effective_coordination_number": 3.83, "oxygen_bond_angstrom": 1.714, "share_of_its_oxygens_on_Si": 0.12, "share_of_its_oxygens_on_Hf": 0.5}}, "Si_O_Si_bridges": 45, "oxygens_on_one_Si": 6, "O_O_bonds": 0}, "structure_from_the_learned_potentials": {"cell_angstrom": [10.5, 10.5, 30.0], "elements": "O O O Si O O Si Si O O O O O O Si O O Si Si O O O Si O O Si Si Si Si O O O Si Si O O O O O O O O O Si O Si O O O O O O Si Si Si O Si O Si O Si O O Si O Si Si O O O O O O O Hf Hf O O O Hf O O O Hf O Hf Hf O O O O Hf O Hf O O Hf O Hf O Hf O O Hf O Hf O O O O O O Hf O O O O Hf Hf Hf O O O O O Hf O Hf O O O Hf Hf Hf O O Hf O Hf O O O O O O O O O O Ba V O Ba O O Ba Ba Ba Ba O O V O", "tags": "0101010001001100011110011111000000101000011100110011001110000000111100112121111221111222211111112111122221221222211122112221111212112112212211211111111111111111111", "positions_angstrom": [[1.491, 1.993, 8.854], [2.47, 4.162, 10.317], [9.067, 2.102, 5.348], [4.536, 9.235, 11.791], [9.126, 8.83, 7.505], [4.629, 4.56, 12.119], [10.117, 4.784, 8.229], [3.852, 3.66, 6.517], [1.049, 8.034, 7.572], [4.707, 8.731, 10.253], [8.272, 7.332, 5.505], [5.706, 0.946, 8.075], [7.51, 2.291, 9.587], [0.292, 10.169, 9.076], [5.2, 6.271, 7.131], [8.322, 10.027, 5.31], [3.523, 3.583, 8.077], [0.638, 1.018, 9.86], [3.05, 4.332, 11.828], [2.517, 7.399, 10.218], [6.12, 9.275, 12.273], [2.605, 4.09, 5.604], [10.39, 8.672, 8.508], [1.588, 0.727, 11.174], [9.436, 7.115, 14.031], [8.76, 3.036, 10.389], [7.545, 9.826, 11.572], [2.23, 7.306, 11.85], [1.323, 4.971, 5.979], [8.034, 4.657, 5.701], [4.728, 7.453, 6.125], [4.507, 6.543, 8.579], [7.152, 0.854, 8.826], [3.943, 8.838, 6.421], [0.83, 7.994, 12.341], [4.949, 4.838, 6.427], [9.659, 4.42, 9.734], [9.481, 3.463, 7.525], [6.614, 1.457, 5.629], [8.233, 0.871, 7.607], [0.058, 4.29, 5.239], [7.294, 10.163, 9.98], [2.759, 2.795, 12.505], [3.752, 7.861, 9.246], [1.112, 4.947, 7.607], [1.286, 8.006, 5.96], [9.888, 1.86, 10.428], [3.716, 1.938, 10.208], [4.82, 10.1, 5.994], [6.773, 6.34, 7.392], [6.58, 6.112, 13.529], [9.969, 7.684, 9.674], [9.26, 3.594, 5.908], [5.319, 1.043, 6.484], [2.77, 2.916, 9.298], [9.795, 9.723, 13.884], [3.003, 1.41, 11.578], [9.29, 6.03, 7.59], [9.034, 8.709, 5.881], [0.013, 8.662, 5.231], [8.076, 6.075, 6.508], [2.578, 8.879, 5.571], [1.52, 6.485, 5.482], [8.101, 0.973, 5.984], [8.601, 8.594, 11.908], [9.851, 8.297, 13.052], [8.896, 0.646, 13.794], [9.849, 1.845, 14.13], [3.565, 8.89, 8.0], [4.25, 2.17, 6.088], [3.958, 0.221, 12.136], [6.464, 3.532, 14.451], [6.863, 5.344, 24.062], [9.224, 3.466, 20.218], [4.151, 5.581, 24.162], [0.922, 8.589, 19.814], [0.586, 8.988, 17.975], [0.352, 2.046, 18.708], [8.225, 5.058, 18.402], [4.268, 1.678, 24.202], [8.175, 0.229, 24.204], [4.38, 5.872, 19.234], [6.372, 3.624, 20.489], [4.202, 9.995, 20.456], [8.428, 2.661, 16.686], [6.932, 7.271, 23.376], [1.369, 3.537, 22.593], [5.229, 7.294, 24.595], [10.449, 3.461, 24.181], [2.35, 1.115, 17.205], [0.128, 4.316, 16.372], [9.675, 3.661, 17.965], [5.568, 8.793, 19.086], [9.623, 1.474, 20.367], [8.268, 1.339, 21.858], [3.043, 8.868, 19.213], [9.525, 9.052, 23.997], [1.848, 6.832, 20.851], [2.302, 5.274, 19.452], [8.247, 0.997, 19.034], [6.396, 1.638, 19.167], [7.991, 8.029, 24.769], [8.278, 6.154, 22.231], [9.141, 5.081, 23.756], [5.658, 1.928, 22.769], [2.372, 2.034, 19.117], [2.682, 2.088, 23.12], [4.861, 5.368, 22.347], [0.353, 10.268, 20.69], [2.297, 4.994, 23.599], [2.946, 10.47, 24.361], [8.45, 8.985, 22.287], [6.353, 3.85, 22.614], [5.991, 0.408, 20.74], [3.218, 9.295, 22.058], [2.097, 3.618, 20.68], [10.224, 6.741, 24.242], [4.14, 8.908, 23.831], [3.965, 7.556, 17.987], [4.176, 0.334, 16.947], [4.598, 3.628, 24.676], [5.459, 10.489, 24.322], [7.986, 3.268, 23.66], [6.24, 0.631, 17.351], [6.013, 6.772, 17.471], [9.172, 5.633, 20.346], [0.318, 5.139, 19.03], [9.352, 1.773, 23.539], [2.316, 6.556, 17.749], [0.173, 0.323, 24.149], [2.891, 3.71, 18.234], [6.664, 2.064, 15.943], [6.795, 0.088, 22.696], [6.164, 4.902, 18.93], [8.043, 8.49, 17.609], [2.844, 7.321, 24.057], [1.654, 0.192, 22.628], [4.291, 8.881, 16.452], [1.261, 6.799, 22.85], [5.766, 8.742, 22.428], [0.316, 1.856, 22.081], [0.008, 5.133, 22.102], [0.803, 8.768, 22.965], [4.315, 1.054, 18.903], [7.187, 6.661, 19.88], [4.642, 1.597, 15.538], [6.014, 3.255, 17.809], [7.671, 0.508, 14.907], [4.354, 5.241, 14.801], [10.32, 6.884, 16.899], [5.516, 4.832, 13.716], [8.256, 3.827, 11.659], [7.988, 6.448, 10.363], [8.113, 0.614, 12.338], [2.271, 5.714, 12.332], [10.01, 0.352, 16.802], [6.608, 8.283, 15.098], [9.046, 4.288, 14.074], [2.544, 3.43, 15.711], [3.536, 8.136, 12.495], [9.844, 7.406, 19.903], [6.889, 7.806, 18.607], [2.732, 0.859, 20.791]]}, "structure_after_r2SCAN": {"cell_angstrom": [10.5, 10.5, 30.0], "elements": "O O O Si O O Si Si O O O O O O Si O O Si Si O O O Si O O Si Si Si Si O O O Si Si O O O O O O O O O Si O Si O O O O O O Si Si Si O Si O Si O Si O O Si O Si Si O O O O O O O Hf Hf O O O Hf O O O Hf O Hf Hf O O O O Hf O Hf O O Hf O Hf O Hf O O Hf O Hf O O O O O O Hf O O O O Hf Hf Hf O O O O O Hf O Hf O O O Hf Hf Hf O O Hf O Hf O O O O O O O O O O Ba V O Ba O O Ba Ba Ba Ba O O V O", "tags": "0101010001001100011110011111000000101000011100110011001110000000111100112121111221111222211111112111122221221222211122112221111212112112212211211111111111111111111", "positions_angstrom": [[1.491, 1.993, 8.854], [2.43, 4.163, 10.287], [9.067, 2.102, 5.348], [4.553, 9.255, 11.771], [9.126, 8.83, 7.505], [4.688, 4.605, 11.905], [10.117, 4.784, 8.229], [3.852, 3.66, 6.517], [1.049, 8.034, 7.572], [4.712, 8.75, 10.233], [8.272, 7.332, 5.505], [5.706, 0.946, 8.075], [7.502, 2.284, 9.578], [0.315, 10.162, 9.08], [5.2, 6.271, 7.131], [8.322, 10.027, 5.31], [3.523, 3.583, 8.077], [0.648, 1.018, 9.862], [3.1, 4.357, 11.753], [2.538, 7.388, 10.195], [6.141, 9.314, 12.219], [2.605, 4.09, 5.604], [10.39, 8.672, 8.508], [1.608, 0.77, 11.171], [9.462, 7.222, 13.965], [8.762, 3.029, 10.367], [7.556, 9.823, 11.487], [2.273, 7.305, 11.823], [1.323, 4.971, 5.979], [8.034, 4.657, 5.701], [4.728, 7.453, 6.125], [4.507, 6.543, 8.579], [7.152, 0.854, 8.826], [3.943, 8.838, 6.421], [0.87, 7.98, 12.273], [4.949, 4.838, 6.427], [9.681, 4.408, 9.729], [9.481, 3.463, 7.525], [6.614, 1.457, 5.629], [8.233, 0.871, 7.607], [0.058, 4.29, 5.239], [7.276, 10.115, 9.898], [2.843, 2.84, 12.473], [3.768, 7.866, 9.241], [1.112, 4.947, 7.607], [1.286, 8.006, 5.96], [9.888, 1.858, 10.387], [3.728, 1.952, 10.184], [4.82, 10.1, 5.994], [6.773, 6.34, 7.392], [6.782, 6.199, 13.064], [9.979, 7.679, 9.667], [9.26, 3.594, 5.908], [5.319, 1.043, 6.484], [2.762, 2.916, 9.289], [9.93, 9.821, 13.658], [3.036, 1.437, 11.57], [9.29, 6.03, 7.59], [9.034, 8.709, 5.881], [0.013, 8.662, 5.231], [8.076, 6.075, 6.508], [2.578, 8.879, 5.571], [1.52, 6.485, 5.482], [8.101, 0.973, 5.984], [8.607, 8.602, 11.839], [9.897, 8.353, 12.94], [9.03, 0.739, 13.539], [10.018, 1.936, 13.725], [3.565, 8.89, 8.0], [4.25, 2.17, 6.088], [3.975, 0.237, 12.119], [6.612, 3.668, 14.178], [7.024, 5.419, 23.694], [9.401, 3.565, 19.848], [4.312, 5.656, 23.794], [1.103, 8.668, 19.491], [0.805, 9.076, 17.652], [0.523, 2.126, 18.359], [8.403, 5.147, 18.021], [4.428, 1.754, 23.833], [8.336, 0.305, 23.836], [4.562, 5.952, 18.893], [6.517, 3.668, 20.098], [4.369, 10.045, 20.108], [8.626, 2.823, 16.275], [7.093, 7.347, 23.008], [1.53, 3.612, 22.225], [5.39, 7.369, 24.227], [10.61, 3.536, 23.813], [2.525, 1.217, 16.85], [0.376, 4.387, 16.055], [9.864, 3.745, 17.631], [5.772, 8.86, 18.758], [9.78, 1.556, 20.007], [8.421, 1.429, 21.484], [3.229, 8.909, 18.868], [9.686, 9.127, 23.629], [2.025, 6.896, 20.483], [2.494, 5.341, 19.103], [8.4, 1.149, 18.647], [6.536, 1.733, 18.858], [8.152, 8.105, 24.4], [8.439, 6.229, 21.863], [9.302, 5.156, 23.388], [5.819, 2.003, 22.4], [2.55, 2.102, 18.775], [2.842, 2.163, 22.752], [5.022, 5.443, 21.979], [0.489, 10.354, 20.31], [2.458, 5.069, 23.231], [3.107, 10.545, 23.993], [8.611, 9.06, 21.919], [6.514, 3.925, 22.246], [6.156, 0.47, 20.378], [3.363, 9.363, 21.691], [2.258, 3.688, 20.312], [10.385, 6.816, 23.874], [4.301, 8.983, 23.463], [4.151, 7.618, 17.638], [4.343, 0.418, 16.59], [4.759, 3.704, 24.308], [5.62, 10.564, 23.954], [8.147, 3.343, 23.292], [6.387, 0.724, 17.023], [6.205, 6.855, 17.137], [9.352, 5.717, 20.002], [0.509, 5.234, 18.665], [9.513, 1.848, 23.17], [2.538, 6.583, 17.35], [0.334, 0.399, 23.781], [3.136, 3.772, 17.918], [6.815, 2.172, 15.669], [6.956, 0.163, 22.328], [6.335, 4.979, 18.562], [8.229, 8.561, 17.276], [3.005, 7.397, 23.689], [1.815, 0.267, 22.26], [4.467, 8.958, 16.11], [1.422, 6.874, 22.482], [5.926, 8.818, 22.06], [0.471, 1.939, 21.707], [0.172, 5.209, 21.731], [0.964, 8.843, 22.596], [4.477, 1.126, 18.558], [7.348, 6.698, 19.552], [4.818, 1.679, 15.182], [6.189, 3.349, 17.414], [7.862, 0.61, 14.684], [4.654, 5.494, 14.546], [10.518, 6.968, 16.617], [5.71, 4.952, 13.416], [8.22, 3.846, 11.599], [7.974, 6.375, 10.467], [8.158, 0.644, 12.139], [2.326, 5.718, 12.314], [10.181, 0.416, 16.504], [6.798, 8.309, 14.881], [9.244, 4.331, 13.975], [2.798, 3.595, 15.454], [3.559, 8.151, 12.466], [10.016, 7.496, 19.538], [7.089, 7.873, 18.295], [2.893, 0.914, 20.43]]}, "run_times": ["melt and quench of 2 cells with the learned potential PET-MAD, 64 runs (163 atoms): 2,195 to 5,053 s each on 4 vCPUs (AMD EPYC, Intel Xeon).", "r²SCAN relaxation, 128 runs (163 atoms): 127 to 901 s each on 16 vCPUs (AMD EPYC, Intel Xeon).", "HSE06 single point, 4 runs (163 atoms): 440 to 866 s each on 16 vCPUs (AMD EPYC, Intel Xeon)."]}